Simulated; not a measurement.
{"material": "amorphous Ti₆₅Zr₃₅ oxide", "family": "optical oxide films and glasses", "design": {"base": "Ti", "second": "Zr", "second_percent": 35, "third": null, "third_percent": 0, "fourth": null, "fourth_percent": 0}, "nominal_atomic_percent": {"O": 66.67, "Ti": 21.67, "Zr": 11.67}, "method": "One cell of this glass, which learned potentials quenched from the melt and DFT then relaxed. One cell's values scatter about the glass's. Springs kept the hot anions from pairing. So fast a quench leaves more disorder than a real glass has, and the composition may really crystallise or unmix. VASP then calculated the cells in r²SCAN+rVV10 at one k-point, without spin. A cell counts as relaxed if no force is over 0.15 eV/Å. A learned potential proposes how the ions follow a strain or a field, and directions in which it slides are pinned. That can leave one cell's modulus a fifth too high. The moduli are Voigt's averages, an upper bound. Neighbours are counted within 1.32 times the cation's usual distance to its three nearest anions, and their means are over the cations. The mean bond length averages each kind of bond's median. The formation energy is from the elements' crystals and molecules, whose runs had their own cutoff and k-meshes, with no correction. The electrons' responses are plain r²SCAN's. The spectrum is of independent electrons on a finer mesh, with the empty bands raised by HSE06's shift. Tauc's line is fitted where α is 30,000 to 200,000 per cm, and no gap is given where it ends well below the cells' lowest transitions. The index is at 633 nm, from ε∞ in a finite field, with that spectrum's dispersion.", "check_against_measurements": {"summary": "Against measurements on dense films and bulk glasses of oxides and oxynitrides, this method's mean error, and its root-mean-square error in a change, were: density 1% low and 5% (45 cases); Young's modulus 18% low and 21% (29 cases); index 1% high and 3% (34 cases); dielectric constant κ 3% low and 37% (76 cases); Tauc gap 13% low and 23% (31 cases, and 1 with no value). Over amorphous materials of all sorts, they were 1% high and 2% for 50 bond lengths, and 1% high and 13% for 53 coordination numbers. No formation energy or thermal conductivity was compared.", "properties": {"density": {"bar": "met", "least_change_taken_as_resolved": "12%"}, "Young's modulus": {"bar": "missed, with an error in a change of 21% (23% among films), against a bar of 11% and 64% for predicting no change", "least_change_taken_as_resolved": "26%"}, "refractive index": {"bar": "missed, with an error in a change of 4.1% among films, against a bar of 3.5% and 19% for predicting no change", "least_change_taken_as_resolved": "7%"}, "dielectric constant κ": {"bar": "missed, with an error in a change of 37% (45% among films), against a bar of 15% and 90% for predicting no change", "least_change_taken_as_resolved": "57%"}, "Tauc gap": {"bar": "missed, with an error in a change of 23%, against a bar of 9% and 39% for predicting no change", "least_change_taken_as_resolved": "26%"}, "mean bond length": {"bar": "missed, with an error in a change of 2.7% among films, against a bar of 2% and 22% for predicting no change", "least_change_taken_as_resolved": "4%"}, "mean coordination number": {"bar": "missed, with an error in a change of 13% (15% among films), against a bar of 10% and 69% for predicting no change", "least_change_taken_as_resolved": "17%"}}}, "known_limit": "In the comparison with measurements, five of nine films with much La or Zr had a calculated κ of 1.6 to 1.8 times the measured one, though two of LaLuO₃ had a third too little. So a rise in κ that comes from adding either may not be real.", "atoms_in_the_cell": {"O": 66, "Ti": 22, "Zr": 11}, "density_g_per_cm3": 4.505, "youngs_modulus_gpa": 134.987, "mean_coordination": 5.97, "mean_bond_length_angstrom": 2.024, "formation_energy_ev_per_atom": -3.423, "static_dielectric_constant": 30.953, "refractive_index": 2.35, "tauc_gap_ev": 4.156, "bulk_modulus_gpa": 131.883, "shear_modulus_gpa": 50.769, "electronic_dielectric_constant": 5.231, "hse06_gap_between_levels_at_gamma_ev": 4.091, "failures": [], "structure_from_the_learned_potential": {"cubic_cell_side_angstrom": 10.475, "positions_angstrom": {"O": [[5.356, 4.484, 3.144], [0.103, 9.95, 2.989], [3.837, 7.881, 2.743], [4.216, 6.213, 4.562], [4.232, 4.284, 8.889], [2.725, 10.323, 2.686], [8.097, 1.165, 7.088], [9.376, 9.637, 8.109], [9.672, 6.352, 3.34], [5.143, 0.89, 3.457], [3.237, 2.699, 2.154], [8.181, 4.655, 4.53], [9.949, 5.494, 6.25], [2.909, 1.955, 6.949], [8.617, 0.682, 4.556], [2.289, 4.644, 6.737], [8.325, 6.817, 8.245], [9.415, 2.685, 3.388], [6.899, 4.133, 9.923], [8.221, 6.524, 0.298], [8.49, 8.43, 4.297], [4.788, 10.445, 8.75], [4.089, 8.272, 10.299], [1.966, 10.245, 10.469], [5.727, 6.149, 8.318], [6.102, 9.052, 1.614], [0.691, 1.799, 8.975], [3.637, 2.968, 4.681], [1.04, 4.221, 3.885], [2.134, 7.288, 6.35], [2.67, 6.5, 9.091], [1.351, 7.946, 3.844], [5.51, 2.779, 1.244], [6.649, 6.555, 2.733], [6.233, 2.868, 4.938], [5.016, 4.465, 6.514], [9.476, 10.228, 0.129], [7.172, 6.645, 5.849], [7.856, 4.105, 1.811], [4.47, 0.185, 1.027], [5.125, 5.711, 0.778], [9.724, 7.872, 6.253], [7.671, 4.105, 7.198], [7.59, 1.181, 1.898], [8.685, 8.509, 1.738], [7.167, 1.14, 9.582], [1.465, 1.454, 4.433], [2.147, 9.345, 8.163], [5.881, 8.972, 4.135], [0.592, 7.782, 0.989], [6.912, 8.642, 9.356], [0.292, 7.7, 8.874], [5.205, 0.68, 6.218], [10.095, 4.424, 9.028], [0.592, 9.909, 5.971], [0.016, 4.402, 1.464], [3.356, 9.39, 4.984], [4.814, 7.847, 6.771], [10.144, 2.785, 6.256], [6.883, 9.34, 6.772], [9.181, 2.349, 0.228], [2.947, 5.255, 2.047], [0.947, 1.96, 1.503], [1.971, 4.016, 0.104], [3.341, 1.935, 10.103], [5.673, 2.43, 7.858]], "Ti": [[2.923, 7.605, 4.616], [5.175, 9.327, 5.764], [7.216, 8.274, 2.878], [2.633, 0.96, 1.174], [4.853, 2.635, 3.203], [0.347, 3.33, 10.228], [6.065, 4.269, 8.298], [4.458, 6.165, 2.539], [8.923, 6.611, 5.118], [5.352, 9.422, 10.309], [6.29, 0.723, 7.897], [9.08, 5.172, 7.745], [9.306, 4.447, 2.907], [7.21, 2.359, 0.641], [1.666, 3.866, 2.261], [6.693, 7.565, 7.723], [1.527, 10.243, 4.274], [7.006, 5.479, 0.912], [10.321, 8.033, 2.59], [0.851, 8.383, 7.15], [4.593, 2.497, 6.163], [4.585, 9.796, 2.698]], "Zr": [[3.975, 3.94, 0.32], [8.852, 9.792, 5.971], [2.04, 8.14, 9.987], [9.58, 1.017, 2.082], [3.562, 5.949, 7.483], [6.128, 5.042, 4.922], [8.408, 2.533, 5.341], [9.259, 0.961, 8.988], [2.607, 0.84, 8.631], [9.037, 8.27, 9.941], [1.518, 3.207, 5.667]]}}, "structure_relaxed_by_dft": {"cubic_cell_side_angstrom": 10.469, "positions_angstrom": {"O": [[5.29, 4.499, 3.124], [0.1, 9.94, 2.992], [3.816, 7.899, 2.744], [4.222, 6.252, 4.58], [4.226, 4.289, 8.85], [2.716, 10.311, 2.679], [8.074, 1.175, 7.102], [9.43, 9.642, 8.073], [9.662, 6.334, 3.33], [5.104, 0.865, 3.485], [3.228, 2.693, 2.167], [8.177, 4.64, 4.523], [9.959, 5.448, 6.222], [2.898, 1.974, 6.952], [8.544, 0.665, 4.566], [2.323, 4.646, 6.689], [8.337, 6.841, 8.259], [9.397, 2.637, 3.38], [6.825, 4.113, 9.947], [8.168, 6.514, 0.323], [8.51, 8.409, 4.286], [4.784, 10.445, 8.743], [4.1, 8.276, 10.288], [1.973, 10.238, 10.46], [5.733, 6.166, 8.328], [6.099, 9.016, 1.608], [0.701, 1.809, 8.974], [3.637, 2.992, 4.684], [0.972, 4.199, 3.855], [2.139, 7.307, 6.367], [2.673, 6.493, 9.087], [1.337, 7.937, 3.853], [5.507, 2.754, 1.277], [6.642, 6.536, 2.787], [6.216, 2.885, 4.898], [5.046, 4.496, 6.496], [9.477, 10.235, 0.112], [7.189, 6.634, 5.87], [7.845, 4.072, 1.832], [4.472, 0.174, 1.03], [5.098, 5.704, 0.794], [9.739, 7.835, 6.252], [7.703, 4.113, 7.232], [7.595, 1.162, 1.877], [8.685, 8.51, 1.733], [7.152, 1.134, 9.58], [1.484, 1.457, 4.436], [2.155, 9.336, 8.156], [5.877, 8.947, 4.135], [0.618, 7.766, 1.017], [6.931, 8.675, 9.33], [0.289, 7.702, 8.894], [5.187, 0.706, 6.222], [10.13, 4.462, 9.018], [0.582, 9.894, 5.931], [10.467, 4.368, 1.451], [3.352, 9.392, 4.995], [4.821, 7.877, 6.796], [10.136, 2.743, 6.248], [6.888, 9.344, 6.752], [9.163, 2.37, 0.179], [2.893, 5.291, 2.101], [0.94, 1.94, 1.471], [1.986, 4.008, 0.135], [3.359, 1.934, 10.096], [5.683, 2.455, 7.843]], "Ti": [[2.907, 7.597, 4.646], [5.169, 9.349, 5.759], [7.212, 8.263, 2.879], [2.64, 0.962, 1.173], [4.876, 2.623, 3.217], [0.35, 3.33, 10.206], [6.085, 4.296, 8.281], [4.417, 6.174, 2.522], [8.932, 6.59, 5.109], [5.36, 9.429, 10.301], [6.295, 0.747, 7.887], [9.107, 5.21, 7.745], [9.339, 4.402, 2.927], [7.208, 2.359, 0.639], [1.677, 3.86, 2.236], [6.689, 7.579, 7.707], [1.538, 10.237, 4.265], [6.979, 5.447, 0.962], [10.319, 8.02, 2.604], [0.827, 8.395, 7.171], [4.561, 2.531, 6.184], [4.575, 9.765, 2.698]], "Zr": [[3.992, 3.905, 0.277], [8.856, 9.767, 5.953], [2.045, 8.122, 9.994], [9.587, 0.97, 2.021], [3.576, 5.955, 7.467], [6.129, 5.061, 4.872], [8.395, 2.521, 5.335], [9.264, 0.974, 8.953], [2.629, 0.824, 8.62], [9.014, 8.256, 9.949], [1.502, 3.22, 5.64]]}}, "run_times": ["melt and quench on the learned potential PET-MAD-S 1.6 (with VASP's single points, to correct its pressure), 6 runs (99 to 102 atoms): 3,417 to 8,942 s each on 4 vCPUs (AMD EPYC, Intel Xeon).", "r²SCAN+rVV10 relaxation in VASP, 6 runs (99 to 102 atoms): 613 to 14,910 s each on 16 vCPUs (AMD EPYC).", "r²SCAN response to a field in VASP, 4 runs (99 to 102 atoms): 1,017 to 1,899 s each on 16 vCPUs (AMD EPYC, Intel Xeon).", "r²SCAN+rVV10 force constants in VASP, 4 runs (99 to 102 atoms): 843 to 1,185 s each on 16 vCPUs (AMD EPYC, Intel Xeon).", "r²SCAN+rVV10 elastic constants in VASP, 5 runs (99 to 102 atoms): 1,346 to 3,847 s each on 16 vCPUs (AMD EPYC, Intel Xeon).", "HSE06 levels in VASP, 4 runs (99 to 102 atoms): 224 to 323 s each on 16 vCPUs (AMD EPYC, Intel Xeon).", "r²SCAN optical spectrum in VASP, 4 runs (99 to 102 atoms): 672 to 997 s each on 16 vCPUs (AMD EPYC, Intel Xeon)."]}